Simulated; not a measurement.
{"formula": "BaPdS2", "space_group": "Cmcm", "property": "point defect", "of": {"defect": "interstitial H"}, "method": {"name": "DD-RSH-CAM supercell at one k-point, with the atoms held where r²SCAN+rVV10 left them after a search in PBEsol, and corrected for its size", "program": "VASP 6.6.1, with our DFT code for the band gap and the permittivities, and pydefect 0.10.1 for the correction", "known_error": "Hydrogen's levels were 0.13 eV from measured ones on average in eight semiconductors."}, "notes": ["Those differ slightly, which adds to the error of any difference between the runs, and can by itself fail a check.", "This method has missed carriers that trap themselves on low-spin Co in its oxides, so it may miss one on Pd here, and a level near a band edge may in truth be deeper.", "Only its likeliest places were calculated, so a lower one may have been missed. Only the nearest neighbours are listed, so longer bonds may be left out."], "caution": "Some of these results are doubtful; see the notes after them.", "values": {"host_band_gap_eV": 1.95, "stable_charges": [1, 0], "further_charges_may_be_stable": true, "transition_levels": [{"charges": "+1/0", "above_valence_band_eV": null, "below_conduction_band_eV": null}]}, "structure": {"cell": {"a": 6.782, "b": 10.663, "c": 5.6}, "sites": [["Ba", "4c", 0, 0.3496, 0.25], ["Pd", "4a", 0, 0, 0], ["S", "8g", 0.2374, 0.0965, 0.25]], "relaxed_in": "r²SCAN+rVV10", "starting_structure": "a calculated one from the Materials Project"}, "ground_state": {"method": "r²SCAN+rVV10", "program": "our DFT code", "energy_above_hull_meV_per_atom": 15, "magnetic_order": "none"}, "notes_on_the_results": {"notes": ["Charges from +1 to −3 were calculated, in a supercell of 48 atoms whose images lie 10.7 Å apart. There, at one mean-value k-point, away from Γ, VASP relaxed 18 defect structures with PBEsol, and then, with r²SCAN+rVV10, the best at each charge that the defect held. A relaxation stops, often at its first step in the second functional, once it is predicted to gain under 4 meV more in the first or 8 meV in the second, and that gain is counted. One that runs out of steps may have up to 50 meV left. The size correction (after Kumagai and Oba) uses a static permittivity of 10 to 27 by axis, from our DFT code's perturbation theory with r²SCAN. That functional gives this crystal a direct gap of only 0.32 eV, so the permittivity is a rough one, from a coarse k-mesh that avoids the points of high symmetry.", "VASP then ran DD-RSH-CAM on five of the defect's structures and on the perfect cell, with the atoms held. Those are the states that were stable in r²SCAN or might become so, and the hybrid hasn't tested any other charge. The valence-band top is the perfect cell's highest level, moved by r²SCAN's step from its k-point to the true top, and the gap of 1.9 eV is DD-RSH-CAM's by our DFT code. DD-RSH-CAM's share of exact exchange falls from 100% at short range to 14% at long range, which is the inverse of the crystal's electronic permittivity, and is half way between at 0.4 Å. Where a band edge is made of d levels whose shell isn't full, DD-RSH-CAM's gap can be far too wide: by 1 to 3 eV in the monoxides from MnO to NiO (Liu et al., 2020, J. Phys.: Condens. Matter 32, 015502). In our tests it is 0.7 eV too wide in TiO₂, whose shell is empty, and in LiCoO₂, whose cobalt has no moment, it is 6.5 eV where HSE06 gives 4.2.", "As the Fermi level rises through the gap, the defect's charge goes from +1 to 0. (+1/0) isn't settled: at a charge of 0, not every starting structure settled in the search for a distortion that traps its electron. It isn't known whether the defect can turn negative.", "Counting from the valence-band top, the study from r²SCAN+rVV10's energies, in HSE06's gap of 1.2 eV, has (+1/0) at 1.00 eV. That puts (+1/0) 0.19 eV below HSE06's conduction-band bottom. Not all of that study's levels are settled.", "At a charge of +1, it has 1 S at 1.39 Å.", "In DD-RSH-CAM some of the charge is in a band at a charge of −2, so that state is left out.", "These further numbers aren't settled. By DD-RSH-CAM's own states, at +1, 0, −1, −2 and −3, (+1/0) lies 0.33 eV inside the conduction band.", "The remaining notes are on the crystal's structure and ground state.", "In r²SCAN+rVV10, a gap as narrow as this crystal's is often half the real one, or less."]}, "run_times": {"this_property": ["Our DFT code, r²SCAN DFPT permittivity and Born charges with their ground state (8 atoms, 192 k-points, further k-points of its own for the field's response): 39 s on 16 vCPUs (AMD EPYC).", "Our DFT code, RPA@r²SCAN dielectric matrix at one q-point with its ground state (8 atoms, 4 k-points, 845 empty bands, 150 eV screening cutoff): 18 s on 16 vCPUs (AMD EPYC).", "Our DFT code, DD-RSH-CAM single point (8 atoms, 105 k-points): 77 s on 16 vCPUs (AMD EPYC).", "Our DFT code, DD-RSH-CAM's screened stand-in single point with band energies, 2 runs (8 atoms, 105 k-points, bands at 1 k-point): 1.8 to 2.1 min each on 16 vCPUs (AMD EPYC).", "Our DFT code, r²SCAN single point, 2 runs (8 atoms): 9 s (48 k-points) and 11 s (192 k-points) on 4 vCPUs (AMD EPYC).", "Our DFT code, r²SCAN single point with band energies, 3 runs (8 atoms): from 6 s (105 k-points, bands at 4 k-points) to 20 s (120 k-points, bands at 108 k-points) on 4 vCPUs (AMD EPYC), summing to 37 s.", "Our DFT code, HSE06 single point with band energies (8 atoms, 105 k-points, bands at 1 k-point): 78 s on 16 vCPUs (AMD EPYC).", "Our DFT code, r²SCAN DFPT permittivity and Born charges with their ground state (8 atoms, 48 k-points): 3.3 min on 4 vCPUs (AMD EPYC).", "Our DFT code, r²SCAN DFPT Γ-point phonons with their ground state (8 atoms, 48 k-points): 5.0 min on 16 vCPUs (AMD EPYC).", "pydefect, finite-size charge corrections, 24 runs: 2 to 4 s each on 4 vCPUs, summing to 54 s.", "Its runs, timed or not, include those on the perfect crystal, and the semilocal search for the defect's structures."]}}